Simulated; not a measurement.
{"formula": "PbZr3O7", "space_group": "P2_1/m", "property": "relaxed structure and formation energy", "method": {"name": "r²SCAN", "program": "dft", "known_error": "On oxides and halides in our tests, it missed measured formation enthalpies by 0.07 eV per atom and volumes by 1% on average. Its competing phases and elements may have used any of our builds. Put on one zero, their energies agreed within 0.13 meV per atom in nine of ten, but about one magnetic run in fifty ended in another state."}, "notes": ["A learned potential took the relaxation's first steps, and DFT finished it. No distortion of lower symmetry was looked for, except any that an order of spins or orbitals brings, so the crystal may be unstable against one.", "The values with spin–orbit coupling rest on a further run, with no atom moved. All the others leave it out. In our tests on four compounds of Pb, formation energies lay 0.12 eV per atom below measured enthalpies on average without the coupling, and 0.03 below with it.", "The hull is built from a list of measured and predicted phases of these elements, in the same method. Most of those were relaxed by a learned potential and then loosely by DFT, which in a few left the potential's cell as it was.", "In our tests the cohesive energies of 22 transition metals missed by 0.4 eV per atom on average, and a compound carries its elements' errors in proportion.", "Without spin–orbit coupling, which lowers free atoms of Tl, Pb, Bi and Po, the cohesive energy is too high.", "A label such as Zr1 counts that element's sites, in the structure's order.", "The formation energy is relative to fcc Pb, ω-Zr (lower in r²SCAN than its usual form) and O₂ molecules.", "Our list of phases has no other structure of this formula, so none was compared.", "The gap in r²SCAN is typically 20 to 30% too narrow, by our tests.", "With spin–orbit coupling a gap in r²SCAN is usually too narrow, so it needn't be nearer the real one than the gap without."], "structure": {"cell": {"a": 7.059, "b": 4.005, "c": 11.647, "beta": 97.64}, "sites": [["Pb", "2e", 0.0164, 0.25, 0.3705], ["Zr", "2e", 0.3125, 0.25, 0.9318], ["Zr", "2e", 0.4498, 0.25, 0.6061], ["Zr", "2e", 0.7623, 0.25, 0.8429], ["O", "2e", 0.0509, 0.25, 0.8592], ["O", "2e", 0.1561, 0.25, 0.5575], ["O", "2e", 0.2455, 0.25, 0.1087], ["O", "2e", 0.4475, 0.25, 0.7863], ["O", "2e", 0.5294, 0.25, 0.4312], ["O", "2e", 0.6391, 0.25, 0.0162], ["O", "2e", 0.7484, 0.25, 0.6712]], "relaxed_in": "r²SCAN", "before_relaxation": {"source": "a guess, made by putting other elements into another crystal's structure, and relaxing or resizing it with learned potentials", "space_group": "P2_1/m", "cell": {"a": 7.071, "b": 3.999, "c": 11.644, "beta": 97.71}, "sites": [["Pb", "2e", 0.0168, 0.25, 0.3706], ["Zr", "2e", 0.3127, 0.25, 0.9317], ["Zr", "2e", 0.4504, 0.25, 0.6062], ["Zr", "2e", 0.7627, 0.25, 0.8428], ["O", "2e", 0.0511, 0.25, 0.8589], ["O", "2e", 0.1567, 0.25, 0.5577], ["O", "2e", 0.2459, 0.25, 0.1088], ["O", "2e", 0.4483, 0.25, 0.7866], ["O", "2e", 0.5271, 0.25, 0.4309], ["O", "2e", 0.6389, 0.25, 0.0158], ["O", "2e", 0.7479, 0.25, 0.6709]]}}, "values": {"formation_energy_eV_per_atom": -3.231, "energy_above_hull_meV_per_atom": 58, "cohesive_energy_eV_per_atom": 6.85, "band_gap_eV": 3.54, "gap_is_direct": false, "least_direct_gap_eV": 3.87, "density_g_per_cm3": 6.03, "volume_Å3_per_atom": 14.83, "magnetic_order": "none", "formation_energy_with_spin_orbit_eV_per_atom": -3.204, "band_gap_with_spin_orbit_eV": 3.24, "least_direct_gap_with_spin_orbit_eV": 3.59, "dimensions_of_bonding": 3, "is_polar": false, "nearest_neighbours_Å": {"Zr–O": 1.93, "Pb–O": 2.27}, "neighbours": {"Pb": "5 O (1 at 2.27, 2 at 2.54 and 2 at 2.69 Å)", "Zr1, Zr2 and Zr3": "6 O at 1.93 to 2.38 Å", "O1": "2 Zr at 1.93 and 2.02 Å (160° apart)", "O2": "1 Zr at 2.07 Å and 3 Pb (1 at 2.27 and 2 at 2.54 Å)", "O3 and O4": "3 Zr at 2.05 to 2.23 Å", "O5": "3 Zr (2 at 2.06 and 1 at 2.18 Å)", "O6": "4 Zr (2 at 2.11, 1 at 2.30 and 1 at 2.38 Å)", "O7": "2 Zr at 1.99 and 2.14 Å (106° apart) and 2 Pb at 2.69 Å"}, "shortest_distances_of_other_pairs_Å": {"Zr–Zr": 3.29, "Pb–Pb": 3.65, "Pb–Zr": 3.7}, "lowest_mixture_of_other_formulas": [{"formula": "ZrO2", "space_group": "P2_1/c", "share_of_atoms": 0.818, "formation_energy_eV_per_atom": -3.742, "structure_is_from": "the Materials Project"}, {"formula": "PbO", "space_group": "P4/nmm", "share_of_atoms": 0.182, "formation_energy_eV_per_atom": -1.248, "structure_is_from": "the Materials Project"}], "energy_above_that_mixture_meV_per_atom": 58}, "notes_on_the_results": {"notes": ["Through its 5 O, Pb shares edges with 4 Pb, and corners with 7 Zr. Through its 6 O, Zr1 shares edges with 5 Zr, and corners with 4 Zr (Zr–O–Zr 144 to 160°). Through its 6 O, Zr2 shares edges with 3 Zr, and corners with 5 Pb and 3 Zr (Zr–O–Zr 153°). Through its 6 O, Zr3 shares edges with 4 Zr, and corners with 2 Pb and 3 Zr (Zr–O–Zr 148 to 160°).", "The relaxed crystal is itself among the listed phases, one built by analogy with a form of PbTi₃O₇.", "No moments survive from a start with parallel spins.", "The band gap is indirect, from a point near k = (0.5, 0.45, −0.39) to the zone-boundary point k = (0.5, 0, 0). The least direct gap lies at the zone-boundary point k = (0.5, 0, 0). Here k is in the reciprocal axes of the conventional cell."]}, "run_times": {"relaxation_and_ground_state": ["The learned potential PET-MAD, first guess at the structure, which DFT may not use (22 atoms): 14 s on 4 vCPUs (AMD EPYC).", "r²SCAN single point, 2 runs (22 atoms): 10 s (24 k-points) and 11 s (30 k-points, spin-polarised) on 4 vCPUs (AMD EPYC).", "r²SCAN single point (22 atoms, 140 k-points): 9 s on 16 vCPUs (AMD EPYC).", "r²SCAN relaxation (22 atoms, 30 k-points, 7 steps): 11 s on 16 vCPUs (AMD EPYC).", "r²SCAN single point with band energies, 2 runs (22 atoms, 30 k-points): 8 s (bands at 23 k-points) and 13 s (bands at 85 k-points) on 16 vCPUs.", "r²SCAN single point with band energies (22 atoms, 30 k-points, bands at 19 k-points): 11 s on 4 vCPUs (AMD EPYC).", "r²SCAN+SOC single point with band energies, 2 runs (22 atoms, 24 k-points): 15 s (bands at 14 k-points) and 20 s (with a search for the band edges over many further k-points) on 16 vCPUs (AMD EPYC).", "Together these used 23 vCPU-minutes."]}}